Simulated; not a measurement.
{"formula": "NaLa2InSe4", "space_group": "P2/m", "property": "refractive index and optical absorption", "method": {"name": "r²SCAN+rVV10 by independent particles, moved to HSE06's gap, without excitons, local fields, phonons or spin–orbit coupling", "program": "dft", "known_error": "In our tests on 54 crystals with direct gaps over 1.2 eV, it missed the refractive index measured below the gap by 3% on average, while Abbe numbers were about a quarter too high, and absorption near the edge was often only half the measured."}, "notes": ["r²SCAN+rVV10 misplaces the f levels of La, so the transitions from or to them are unreliable.", "The onsets share the error of HSE06's gap. In our tests on 150 semiconductors to which it gave 1 to 4 eV, HSE06 missed the measured gap by 0.3 eV on average, and was up to about 1 eV too narrow in ionic ones.", "Coordinates of k are in the reciprocal axes of the conventional cell."], "caution": "Some of these results are doubtful; see the notes after them.", "values": {"refractive_index_at_long_wavelengths": 2.64, "electronic_permittivity": 6.98, "refractive_index_at_589_nm": 3.01, "refractive_index_at_589_nm_by_polarisation": {"at 42° from a": 3.0, "along b": 3.02, "at 23° from c": 3.02}, "birefringence_at_long_wavelengths": 0.042, "birefringence_at_589_nm": 0.019, "abbe_number": null, "onset_of_direct_absorption_at_1_per_μm_eV": 2.09, "onset_above_band_gap_eV": 0.94, "onset_of_direct_absorption_at_10_per_μm_eV": 2.84, "direct_absorption_at_589_nm_per_μm": 1.1, "efficiency_of_an_ideal_solar_cell_0.5_μm_thick_by_direct_absorption_percent": 11.6}, "structure": {"cell": {"a": 7.569, "b": 4.365, "c": 7.691, "beta": 109.26}, "sites": [["Na", "1a", 0, 0, 0], ["La", "1f", 0, 0.5, 0.5], ["La", "1g", 0.5, 0, 0.5], ["In", "1e", 0.5, 0.5, 0], ["Se", "2m", 0.2404, 0, 0.7255], ["Se", "2n", 0.2541, 0.5, 0.2698]], "relaxed_in": "r²SCAN+rVV10", "starting_structure": "a calculated one from the Alexandria database"}, "ground_state": {"method": "r²SCAN+rVV10", "program": "dft", "energy_above_hull_meV_per_atom": 77, "magnetic_order": "none"}, "notes_on_the_results": {"notes": ["Every transition is moved up by 0.26 eV, which makes the least direct gap 1.58 eV, as in HSE06. The band gap in HSE06 is 1.15 eV, and without phonons nothing is absorbed between the two.", "The transition across r²SCAN+rVV10's least direct gap, at the zone-boundary point k = (0, 0, 0.5), is weak: its Kane energy 2|p|²/m is 0.05 eV, as a mean over polarisations. The first transition at that point whose mean Kane energy is 1 eV or more lies 1.71 eV higher.", "Direct absorption that is under 1 per μm, but can still matter in a thick piece, begins at the least direct gap of 1.58 eV.", "Some polarisation reaches 1 per μm at 1.91 eV, and at 2.23 eV all of them do, a spread of 0.32 eV. The first polarisation lies at 31° from c and the last along a, 81° apart.", "Up to 9 eV, the mean ε₂, smoothed by 0.1 eV, has a peak of 13 at 4.2 eV.", "Light of 589 nm lies above the direct gap, so the index there is the real part of a complex one, which we haven't tested and which can change fast with the wavelength. The mean index rises by 0.2780 from 656 to 486 nm, for an Abbe number of 7.3, which doesn't count, since the crystal absorbs at or near those wavelengths.", "Sunlight (AM1.5G) offers 42.5 mA/cm² above the band gap of 1.15 eV, of which a film 500 nm thick on a mirror, with no reflection at its front, absorbs 15.2 by direct transitions. With only the radiative loss of a perfect absorber with that gap, a film's efficiency would be 11.6%. With so indirect a gap a real film also absorbs with a phonon's help, as silicon does, and could be far more efficient.", "The remaining notes are on the crystal's structure and ground state.", "At its size, the gap in r²SCAN+rVV10 is typically 20 to 40% too narrow, by our tests, and can be under half the real one."]}, "run_times": {"this_property": ["HSE06 single point with band energies (8 atoms, 54 k-points, bands at 6 k-points): 43 s on 16 vCPUs (Intel Xeon).", "r²SCAN+rVV10 single point with independent-particle optics (8 atoms, 80 k-points, 121 bands, k·p interpolation between the k-points): 2.0 min on 4 vCPUs (Intel Xeon).", "r²SCAN+rVV10 single point with independent-particle optics (8 atoms, 80 k-points, 1 k-point for the optics, 38 empty bands): 47 s on 4 vCPUs (Intel Xeon).", "Together these used 23 vCPU-minutes."]}}